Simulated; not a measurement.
{"formula": "KGdW2O8", "space_group": "C2/c", "property": "lattice thermal conductivity", "of": {"temperature_K": 300}, "method": {"name": "the phonons' Boltzmann equation with three-phonon, four-phonon and isotope scattering but none by spins, and wave-like tunnelling between branches, on forces from r²SCAN", "program": "The DFT code, phono3py 4.13 and FourPhonon 1.3, with our own scripts for the force constants", "known_error": "In our test of r²SCAN near 300 K on 44 crystals that are bonded in three dimensions, it lay typically 13% above single crystals' measured values and 50% above polycrystals', and one in ten was off by a factor of 2. None of those was a metal or a magnet, or held hydrogen."}, "notes": ["The conductivity is a mean over directions, for the perfect lattice as it is at 0 K, whether or not that survives to this temperature.", "The force constants were fitted to the forces in 70 randomly displaced supercells, with Born charges found by perturbation theory with PBEsol+U, on the crystal as relaxed in that, with a U of 6.2 eV on W.", "The forces are those of the antiferromagnetic state that was calculated, at 0 K. Heat that the spins carry is left out, and so is their scattering of phonons. That scattering would lower the lattice's part, above all where the spins are disordered. In our test at 300 K, MnF₂, MnO and MnTe, and NiO and Fe₂O₃ with a U, came out at 0.7 to 1.4 times their measured conductivities, but Cr₂O₃ at 3.4 times.", "The strongest bonds set the cubic forces' share, which says little of a loosely held atom.", "The carriers' medians are weighted by the heat that each mode carries, and that of the free path needn't be the product of the other two. These medians follow whichever modes still carry the heat, so more scattering can raise them.", "Branches are counted from the lowest at each wavevector.", "The phonons' mesh has 250 wavevectors, and a listed mode's share of the heat is that of all its equivalent wavevectors together. The modes nearest Γ also stand for the longer waves that the mesh misses, so their shares, and those of the lowest frequencies, depend on the mesh.", "Tunnelling between branches is in the conductivity, and is left out of the shares of the heat and of the medians.", "The heat capacity and the diffusivity too are the vibrations' alone.", "Wavevectors q are in the reciprocal axes of the conventional cell. After ≡ comes the shortest equivalent one.", "The values leave out spin–orbit coupling.", "The remaining notes are on the crystal's structure and ground state.", "In a wide-gap oxide of Ti, V, Nb, Ta, Mo or W, the gap in r²SCAN is typically 0 to 15% below the measured edge of absorption, by our tests.", "r²SCAN can choose the wrong magnetic order, or give one to a crystal that really has none."], "caution": "The crystal's structure or ground state is in some doubt; see the notes after the results.", "values": {"conductivity_W_per_m_K": 2.4, "conductivity_by_axis_W_per_m_K": {"a": 2.2, "b": 2.0, "c": 2.9}, "principal_conductivities_W_per_m_K": [2.0, 2.1, 3.1], "isotopically_pure_conductivity_W_per_m_K": 2.4, "conductivity_in_100_nm_grains_W_per_m_K": 2.0, "conductivity_by_axis_within_one_100_nm_grain_W_per_m_K": {"a": 1.9, "b": 1.5, "c": 2.6}, "frequency_below_which_heat_is_carried_in_100_nm_grains_cm-1": {"50%": 60, "90%": 358}, "percent_of_heat_by_the_lowest_three_branches_in_100_nm_grains": 56, "lattice_thermal_diffusivity_mm2_per_s": 1.0, "isochoric_heat_capacity_MJ_per_m3_K": 2.35, "heat_carriers": {"median_free_path_nm": 12, "median_speed_km_per_s": 2.2, "median_lifetime_ps": 5.9, "percent_of_heat_capacity_that_carries_half_the_heat": 1.2}, "frequency_below_which_heat_is_carried_cm-1": {"50%": 51, "90%": 327}, "percent_of_heat_by_frequency_cm-1": {"0 to 100": 71, "100 to 200": 12, "200 to 300": 6, "300 to 400": 5, "400 to 500": 1, "500 to 600": 0, "600 to 700": 2, "over 700": 3}, "percent_of_heat_by_branch": {"1": 18, "2": 26, "3": 20, "4": 3, "5": 2, "6": 1, "7 to 72": 30}, "modes_that_carry_the_most_heat": [{"branch": 3, "at": "q = (0, 1/5, 0)", "equivalent_wavevectors": 2, "frequency_cm-1": 31, "speed_km_per_s": 4.7, "lifetime_ps": 28, "percent_of_heat": 4.1}, {"branch": 2, "at": "q = (1/5, 1/5, 0)", "equivalent_wavevectors": 4, "frequency_cm-1": 26, "speed_km_per_s": 2.4, "lifetime_ps": 36, "percent_of_heat": 3.2}, {"branch": 3, "at": "q = (1/5, 0, 0)", "equivalent_wavevectors": 2, "frequency_cm-1": 39, "speed_km_per_s": 4.6, "lifetime_ps": 14, "percent_of_heat": 2.8}, {"branch": 2, "at": "q = (0, 1/5, 0)", "equivalent_wavevectors": 2, "frequency_cm-1": 19, "speed_km_per_s": 2.8, "lifetime_ps": 41, "percent_of_heat": 2.3}, {"branch": 3, "at": "q = (1/5, 1/5, 0)", "equivalent_wavevectors": 4, "frequency_cm-1": 48, "speed_km_per_s": 4.4, "lifetime_ps": 7.3, "percent_of_heat": 2.2}, {"branch": 1, "at": "q = (1/5, 1/5, 0)", "equivalent_wavevectors": 4, "frequency_cm-1": 24, "speed_km_per_s": 2.6, "lifetime_ps": 19, "percent_of_heat": 2.0}, {"branch": 3, "at": "q = (1/5, 1/5, −1/5)", "equivalent_wavevectors": 4, "frequency_cm-1": 50, "speed_km_per_s": 3.9, "lifetime_ps": 7.9, "percent_of_heat": 2.0}, {"branch": 2, "at": "q = (1/5, 0, −1/5)", "equivalent_wavevectors": 2, "frequency_cm-1": 26, "speed_km_per_s": 2.9, "lifetime_ps": 20, "percent_of_heat": 1.8}], "heat_capacity_weighted_anharmonic_linewidth_percent_of_frequency": 2.0, "cubic_forces_at_classical_thermal_displacements_percent_of_harmonic": 14, "four_phonon_percent_of_heat_carrying_phonons_scattering": 10, "tunnelling_percent_of_conductivity": 13}, "measured": ["Measured: thermal conductivity 3.3 W/(m K) (298 K, undoped).", "Measured: thermal conductivity 3.3 W/(m K) (295 K).", "Measured: thermal conductivity 3.8 W/(m K) (undoped)."], "structure": {"cell": {"a": 10.718, "b": 10.46, "c": 7.593, "beta": 130.83}, "sites": [["K", "4e", 0, 0.2009, 0.25], ["Gd", "4e", 0, 0.7725, 0.25], ["W", "8f", 0.1954, 0.4993, 0.2361], ["O", "8f", 0.0241, 0.3928, 0.9729], ["O", "8f", 0.1274, 0.0796, 0.6875], ["O", "8f", 0.1904, 0.4256, 0.4428], ["O", "8f", 0.2277, 0.1568, 0.1293]], "relaxed_in": "r²SCAN", "starting_structure": "a measured one from the Crystallography Open Database"}, "ground_state": {"method": "r²SCAN", "program": "dft", "energy_above_hull_meV_per_atom": 0, "magnetic_order": "antiferromagnetic", "kind_of_order_is_decided_in_this_method": false}, "notes_on_the_results": {"notes": ["The direction of the lowest principal value lies along b.", "The conductivity would be 10% higher without four-phonon scattering, and unchanged in the relaxation-time approximation.", "Our own correction for the longest sound waves, which phono3py's mesh samples poorly, gives 12% of the conductivity.", "The grains' walls are taken to scatter every phonon. The conductivity in grains includes 0.32 W/(m K) of tunnelling, which was calculated again with the walls' scattering added to the modes' widths. The values by axis within one grain include tunnelling.", "Tunnelling isn't calculated again for the mean values without four-phonon scattering and with one isotope of each element, but is held at 0.32 W/(m K).", "By the fitted force constants, the lowest optical mode at Γ is 77 cm⁻¹, with 44% of its kinetic energy on W and 39% on Gd; and the lowest mode of the waves that double the cell, at the zone-boundary point q = (1, 0, 0) ≡ (0, 1, 0), is 43 cm⁻¹, moving the atoms mostly along a, with 63% of its kinetic energy on W, 19% on O and 18% on Gd. A mode can be low because its atoms are heavy, so these shares needn't show which atom is held most loosely.", "A separate calculation of its harmonic spectrum, by frozen waves, found no imaginary mode at its own wavevectors.", "The remaining notes are on the crystal's structure and ground state.", "The magnetic order is undecided, since the lowest states are too close to rank with confidence.", "The gap depends on the order: in r²SCAN and on the same k-points, another state, with a net moment of 7.0 μB per formula unit, has a gap that is 0.06 eV narrower."]}, "run_times": {"this_property": ["Drawing of randomly displaced supercells: 3 s on 4 vCPUs (Intel Xeon).", "r²SCAN single point, 74 runs (spin-polarised): from 13 s (72 atoms, 4 k-points) to 71 s (120 atoms, 6 k-points) on 16 vCPUs (AMD EPYC), summing to 39 min.", "PBEsol+U single point (24 atoms, 3×3×3 k-mesh, spin-polarised): 16 s on 4 vCPUs (AMD EPYC).", "PBEsol+U single point (24 atoms, 5×5×5 k-mesh, spin-polarised): 28 s on 16 vCPUs (AMD EPYC).", "PBEsol+U relaxation (24 atoms, 3×3×3 k-mesh, spin-polarised, 8 steps): 25 s on 16 vCPUs (AMD EPYC).", "PBEsol+U single point with band energies, 2 runs (24 atoms, 5×5×5 k-mesh, spin-polarised): 35 s (bands at 77 k-points) and 38 s (bands at 37 k-points) on 16 vCPUs (AMD EPYC).", "PBEsol+U DFPT permittivity and Born charges with their ground state (24 atoms, 3×3×3 k-mesh, further k-points of its own for the field's response, spin-polarised): 53 s on 16 vCPUs (AMD EPYC).", "phono3py and FourPhonon, phonon Boltzmann transport with three-phonon scattering and randomly sampled four-phonon processes, after a fit of force constants to given forces (24 atoms, 250 three-phonon q-points): 8.0 min on 16 vCPUs (AMD EPYC).", "Together these used 13 vCPU-hours."]}}